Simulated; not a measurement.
{"series": "On bare anatase TiO₂(101), one Ti atom takes 4 of an anionic ligand", "what_changes": "the ligand", "about": "These values are gathered from the members' own records, and the series may have further members that aren't given here. A pair of members is compared in the methods that have both. The methods disagree on it if two put it in opposite orders, each by more than any stated margin, and it's otherwise too close to tell if one is within that margin. Signs are counted likewise. A percentage is null where the mean size is within the margin. Agreement between methods doesn't show that they're right.", "quantities": [{"quantity": "the energy to take up the last ligand from its acid, in eV", "methods_and_checks": ["A model of a step in thermal atomic layer etching. Materials and reagents are varied systematically, so this pair needn't be a known or workable etch. Each value is the energy of its equation's right side less the left, so a large positive one is a very unfavourable step. What isn't in square brackets is a gas. Each gas is the one written molecule, though some would condense or form dimers, as those of Al and Ga do strongly. Plane-wave PAW DFT, with no zero-point terms. Learned potentials proposed the structures, r²SCAN+rVV10 converged them, and any other method is a single point on those. RPBE has no dispersion term, so can put a state that dispersion binds, as it does a large adsorbed molecule, far too high. This sort missed our check against whether acetylacetone etches oxide powders continuously, a little or not at all, which tests only an order. Over 9 cases, the energy of an atom's whole removal from one flat face in r²SCAN+rVV10 put 7 of 20 like pairs (35%) in the measured order, where the mark was 75% and chance gives 50%. So these energies alone don't tell which oxides an acid etches. No other acid was tested. Split afterwards, 4 of 6 pairs of one valence were right, but only 3 of the other 14. The likely reason is that these energies lack the entropy of the gas that is used up, and so favour a metal that takes more ligands. With two or more ligands on the atom, one search alone can miss a far lower form. "], "members": [{"member": "CF₃COO", "note": "[Ti with 3 CF₃COO, 3 H] + CF₃COOH → [Ti with 4 CF₃COO, 4 H]. With 3 CF₃COO, 1 of the surface's own O has changed site. That state's energy includes this, on which the methods can differ much. With 3 CF₃COO, a ligand is mainly bonded to a neighbouring Ti atom. With 4 CF₃COO, the Ti atom has moved 3.0 Å from its site, and is already partly removed. By a learned potential, the surface with 4 CF₃COO on its Ti atom and 4 H on its O atoms is metastable by about 0.4 eV. Its own record lists a doubt.", "r²SCAN+rVV10": -1.28, "HSE06-D3(BJ)": -1.28, "rev-vdW-DF2": -1.2, "RPBE": -0.82, "ωB97M-V": -1.4}, {"member": "CH₃COO", "note": "[Ti with 3 CH₃COO, 3 H] + CH₃COOH → [Ti with 4 CH₃COO, 4 H]. With 3 CH₃COO, 1 of the surface's own O has changed site. That state's energy includes this, on which the methods can differ much. With 4 CH₃COO, the Ti atom has moved 3.1 Å from its site, and is already partly removed. By a learned potential, the surface with 3 CH₃COO on its Ti atom and 3 H on its O atoms is metastable by about 0.5 eV. Its own record lists a doubt.", "r²SCAN+rVV10": -1.1, "HSE06-D3(BJ)": -1.13, "rev-vdW-DF2": -1.02, "RPBE": -0.57, "ωB97M-V": -1.28}, {"member": "HCOO", "note": "[Ti with 3 HCOO, 3 H] + HCOOH → [Ti with 4 HCOO, 4 H]. With 3 HCOO, 1 of the surface's own O has changed site. That state's energy includes this, on which the methods can differ much. With 4 HCOO, the Ti atom has moved 3.0 Å from its site, and is already partly removed. By a learned potential, the surface with 3 HCOO on its Ti atom and 3 H on its O atoms is metastable by about 0.5 eV. Its own record lists a doubt.", "r²SCAN+rVV10": -0.88, "HSE06-D3(BJ)": -0.88, "rev-vdW-DF2": -0.79, "ωB97M-V": -1.04}, {"member": "OCH₃", "note": "[Ti with 3 OCH₃, 3 H] + CH₃OH → [Ti with 4 OCH₃, 4 H]. With 3 OCH₃, the Ti atom has moved 4.0 Å from its site, and is already partly removed. With 4 OCH₃, 1 proton lies under the surface, and no way there was calculated. So that state's energy isn't that of binding on top. With 4 OCH₃, the Ti atom has moved 4.7 Å from its site, and is already partly removed. By a learned potential, the surface with 3 OCH₃ on its Ti atom and 3 H on its O atoms is metastable by about 0.6 eV.", "r²SCAN+rVV10": -0.65, "HSE06-D3(BJ)": -0.53, "rev-vdW-DF2": -0.45, "RPBE": 0.44, "ωB97M-V": -0.59}, {"member": "acac", "note": "[Ti with 3 acac, 3 H] + Hacac → [Ti with 4 acac, 4 H]. With 3 acac, 1 proton lies under the surface, and no way there was calculated. So that state's energy isn't that of binding on top. With 3 acac, the Ti atom has moved 3.2 Å from its site, and is already partly removed. With 4 acac, the Ti atom has moved 3.2 Å from its site, and is already partly removed. acac is acetylacetonate. By a learned potential, the surface with 3 acac on its Ti atom and 3 H on its O atoms is metastable by about 0.5 eV. Its own record lists a doubt.", "r²SCAN+rVV10": -0.95, "HSE06-D3(BJ)": -0.84, "rev-vdW-DF2": -0.56, "RPBE": 1.34, "ωB97M-V": -1.02}, {"member": "hfac", "note": "[Ti with 3 hfac, 3 H] + Hhfac → [Ti with 4 hfac, 4 H]. With 3 hfac, the Ti atom has moved 3.0 Å from its site, and is already partly removed. With 4 hfac, the Ti atom has moved 3.1 Å from its site, and is already partly removed. hfac is hexafluoroacetylacetonate. By a learned potential, the surface with 3 hfac on its Ti atom and 3 H on its O atoms is metastable by about 1.5 eV. Its own record lists a doubt.", "r²SCAN+rVV10": -1.54, "HSE06-D3(BJ)": -1.0, "rev-vdW-DF2": -0.91, "RPBE": 1.65, "ωB97M-V": -1.49}, {"member": "tfac", "note": "[Ti with 3 tfac, 3 H] + Htfac → [Ti with 4 tfac, 4 H]. With 3 tfac, the Ti atom has moved 3.2 Å from its site, and is already partly removed. With 4 tfac, the Ti atom has moved 3.2 Å from its site, and is already partly removed. tfac is trifluoroacetylacetonate. By a learned potential, the surface with 3 tfac on its Ti atom and 3 H on its O atoms is metastable by about 0.4 eV. Its own record lists a doubt.", "r²SCAN+rVV10": -1.24, "HSE06-D3(BJ)": -1.05, "rev-vdW-DF2": -0.8, "RPBE": 1.11, "ωB97M-V": -1.31}]}, {"quantity": "the energy for the atom to leave with its ligands, in eV", "methods_and_checks": ["A model of a step in thermal atomic layer etching. Materials and reagents are varied systematically, so this pair needn't be a known or workable etch. Each value is the energy of its equation's right side less the left, so a large positive one is a very unfavourable step. What isn't in square brackets is a gas. Each gas is the one written molecule, though some would condense or form dimers, as those of Al and Ga do strongly. Plane-wave PAW DFT, with no zero-point terms. Learned potentials proposed the structures, r²SCAN+rVV10 converged them, and any other method is a single point on those. RPBE has no dispersion term, so can put a state that dispersion binds, as it does a large adsorbed molecule, far too high. This sort missed our check against whether acetylacetone etches oxide powders continuously, a little or not at all, which tests only an order. Over 9 cases, the energy of an atom's whole removal from one flat face in r²SCAN+rVV10 put 7 of 20 like pairs (35%) in the measured order, where the mark was 75% and chance gives 50%. So these energies alone don't tell which oxides an acid etches. No other acid was tested. Split afterwards, 4 of 6 pairs of one valence were right, but only 3 of the other 14. The likely reason is that these energies lack the entropy of the gas that is used up, and so favour a metal that takes more ligands. With two or more ligands on the atom, one search alone can miss a far lower form. "], "members": [{"member": "CF₃COO", "note": "[Ti with 4 CF₃COO, 4 H] → [vacancy, 4 H] + Ti(CF₃COO)₄. With 4 CF₃COO, the Ti atom has moved 3.0 Å from its site, and is already partly removed. Around the vacancy, 1 proton lies under the surface, and no way there was calculated. So that state's energy isn't that of binding on top. By a learned potential, the surface with 4 CF₃COO on its Ti atom and 4 H on its O atoms is metastable by about 0.4 eV. Its own record lists a doubt.", "r²SCAN+rVV10": 4.36, "HSE06-D3(BJ)": 4.65, "rev-vdW-DF2": 3.65, "RPBE": 1.1, "ωB97M-V": 4.63}, {"member": "CH₃COO", "note": "[Ti with 4 CH₃COO, 4 H] → [vacancy, 4 H] + Ti(CH₃COO)₄. With 4 CH₃COO, the Ti atom has moved 3.1 Å from its site, and is already partly removed. Around the vacancy, 1 proton lies under the surface, and no way there was calculated. So that state's energy isn't that of binding on top. By a learned potential, the surface with 4 CH₃COO on its Ti atom and 4 H on its O atoms is metastable by about 0.3 eV. Its own record lists a doubt.", "r²SCAN+rVV10": 3.65, "HSE06-D3(BJ)": 4.05, "rev-vdW-DF2": 3.06, "RPBE": 0.5, "ωB97M-V": 3.95}, {"member": "HCOO", "note": "[Ti with 4 HCOO, 4 H] → [vacancy, 4 H] + Ti(HCOO)₄. With 4 HCOO, the Ti atom has moved 3.0 Å from its site, and is already partly removed. Around the vacancy, 1 proton lies under the surface, and no way there was calculated. So that state's energy isn't that of binding on top. Its own record lists a doubt.", "r²SCAN+rVV10": 3.65, "HSE06-D3(BJ)": 3.98, "rev-vdW-DF2": 3.09, "RPBE": 1.06, "ωB97M-V": 3.87}, {"member": "OCH₃", "note": "[Ti with 4 OCH₃, 4 H] → [vacancy, 4 H] + Ti(OCH₃)₄. With 4 OCH₃, 1 proton lies under the surface, and no way there was calculated. So that state's energy isn't that of binding on top. With 4 OCH₃, the Ti atom has moved 4.7 Å from its site, and is already partly removed. Around the vacancy, 1 proton lies under the surface, and no way there was calculated. So that state's energy isn't that of binding on top. By a learned potential, the surface with 4 OCH₃ on its Ti atom and 4 H on its O atoms is metastable by about 0.4 eV.", "r²SCAN+rVV10": 2.76, "HSE06-D3(BJ)": 2.77, "rev-vdW-DF2": 2.18, "RPBE": 0.09, "ωB97M-V": 2.81}, {"member": "acac", "note": "[Ti with 4 acac, 4 H] → [vacancy, 4 H] + Ti(acac)₄. With 4 acac, the Ti atom has moved 3.2 Å from its site, and is already partly removed. Around the vacancy, 1 proton lies under the surface, and no way there was calculated. So that state's energy isn't that of binding on top. Its own record lists a doubt.", "r²SCAN+rVV10": 3.37, "HSE06-D3(BJ)": 3.88, "rev-vdW-DF2": 2.72, "RPBE": -0.59, "ωB97M-V": 3.63}, {"member": "hfac", "note": "[Ti with 4 hfac, 4 H] → [vacancy, 4 H] + Ti(hfac)₄. With 4 hfac, the Ti atom has moved 3.1 Å from its site, and is already partly removed. Around the vacancy, 1 proton lies under the surface, and no way there was calculated. So that state's energy isn't that of binding on top. Its own record lists a doubt.", "r²SCAN+rVV10": 3.22, "HSE06-D3(BJ)": 2.96, "rev-vdW-DF2": 2.14, "RPBE": -2.11, "ωB97M-V": 3.37}, {"member": "tfac", "note": "[Ti with 4 tfac, 4 H] → [vacancy, 4 H] + Ti(tfac)₄. With 4 tfac, the Ti atom has moved 3.2 Å from its site, and is already partly removed. Around the vacancy, 1 proton lies under the surface, and no way there was calculated. So that state's energy isn't that of binding on top. Its own record lists a doubt.", "r²SCAN+rVV10": 3.41, "HSE06-D3(BJ)": 3.66, "rev-vdW-DF2": 2.6, "RPBE": -1.09, "ωB97M-V": 3.64}], "agreement": {"margin": 0.03, "all methods but RPBE": {"on_each_member's_sign": {"agree": 7, "disagree": 0}, "on_each_pair's_order": {"agree": 18, "disagree": 2, "too_close_to_tell": 1}}, "all methods": {"on_each_member's_sign": {"agree": 4, "disagree": 3}, "on_each_pair's_order": {"agree": 16, "disagree": 5}}, "HSE06-D3(BJ) against r²SCAN+rVV10": {"on_each_member's_sign": {"agree": 7, "disagree": 0}, "on_each_pair's_order": {"agree": 19, "disagree": 1, "too_close_to_tell": 1}, "mean_difference": 0.219, "mean_absolute_difference_as_percent_of_the_mean_size": 8.4, "mean_absolute_difference_in_changes_between_members_as_percent_of_their_mean_size": 53.4}, "rev-vdW-DF2 against r²SCAN+rVV10": {"on_each_member's_sign": {"agree": 7, "disagree": 0}, "on_each_pair's_order": {"agree": 18, "disagree": 2, "too_close_to_tell": 1}, "mean_difference": -0.711, "mean_absolute_difference_as_percent_of_the_mean_size": 20.4, "mean_absolute_difference_in_changes_between_members_as_percent_of_their_mean_size": 36.0}, "ωB97M-V against r²SCAN+rVV10": {"on_each_member's_sign": {"agree": 7, "disagree": 0}, "on_each_pair's_order": {"agree": 19, "disagree": 0, "too_close_to_tell": 2}, "mean_difference": 0.211, "mean_absolute_difference_as_percent_of_the_mean_size": 6.1, "mean_absolute_difference_in_changes_between_members_as_percent_of_their_mean_size": 17.3}, "RPBE against r²SCAN+rVV10": {"on_each_member's_sign": {"agree": 4, "disagree": 3}, "on_each_pair's_order": {"agree": 16, "disagree": 4, "too_close_to_tell": 1}, "mean_difference": -3.64, "mean_absolute_difference_as_percent_of_the_mean_size": 104.3, "mean_absolute_difference_in_changes_between_members_as_percent_of_their_mean_size": 213.6}}}, {"quantity": "the energy of the whole removal from this site, in eV", "methods_and_checks": ["A model of a step in thermal atomic layer etching. Materials and reagents are varied systematically, so this pair needn't be a known or workable etch. Each value is the energy of its equation's right side less the left, so a large positive one is a very unfavourable step. What isn't in square brackets is a gas. Each gas is the one written molecule, though some would condense or form dimers, as those of Al and Ga do strongly. Plane-wave PAW DFT, with no zero-point terms. Learned potentials proposed the structures, r²SCAN+rVV10 converged them, and any other method is a single point on those. RPBE has no dispersion term, so can put a state that dispersion binds, as it does a large adsorbed molecule, far too high. This sort missed our check against whether acetylacetone etches oxide powders continuously, a little or not at all, which tests only an order. Over 9 cases, the energy of an atom's whole removal from one flat face in r²SCAN+rVV10 put 7 of 20 like pairs (35%) in the measured order, where the mark was 75% and chance gives 50%. So these energies alone don't tell which oxides an acid etches. No other acid was tested. Split afterwards, 4 of 6 pairs of one valence were right, but only 3 of the other 14. The likely reason is that these energies lack the entropy of the gas that is used up, and so favour a metal that takes more ligands. With two or more ligands on the atom, one search alone can miss a far lower form. "], "members": [{"member": "CF₃COO", "note": "[surface] + 4 CF₃COOH → [vacancy, 4 H] + Ti(CF₃COO)₄. Around the vacancy, 1 proton lies under the surface, and no way there was calculated. So that state's energy isn't that of binding on top. Its own record lists a doubt.", "r²SCAN+rVV10": -0.8, "HSE06-D3(BJ)": 0.01, "rev-vdW-DF2": -0.5, "RPBE": 0.42, "ωB97M-V": -0.5}, {"member": "CH₃COO", "note": "[surface] + 4 CH₃COOH → [vacancy, 4 H] + Ti(CH₃COO)₄. Around the vacancy, 1 proton lies under the surface, and no way there was calculated. So that state's energy isn't that of binding on top. Its own record lists a doubt.", "r²SCAN+rVV10": -1.22, "HSE06-D3(BJ)": -0.44, "rev-vdW-DF2": -0.91, "RPBE": 0.07, "ωB97M-V": -0.94}, {"member": "HCOO", "note": "[surface] + 4 HCOOH → [vacancy, 4 H] + Ti(HCOO)₄. Around the vacancy, 1 proton lies under the surface, and no way there was calculated. So that state's energy isn't that of binding on top. Its own record lists a doubt.", "r²SCAN+rVV10": -0.81, "HSE06-D3(BJ)": 0.0, "rev-vdW-DF2": -0.47, "RPBE": 0.43, "ωB97M-V": -0.54}, {"member": "OCH₃", "note": "[surface] + 4 CH₃OH → [vacancy, 4 H] + Ti(OCH₃)₄. Around the vacancy, 1 proton lies under the surface, and no way there was calculated. So that state's energy isn't that of binding on top.", "r²SCAN+rVV10": -0.65, "HSE06-D3(BJ)": -0.25, "rev-vdW-DF2": -0.69, "RPBE": -0.32, "ωB97M-V": -0.53}, {"member": "acac", "note": "[surface] + 4 Hacac → [vacancy, 4 H] + Ti(acac)₄. Around the vacancy, 1 proton lies under the surface, and no way there was calculated. So that state's energy isn't that of binding on top. Its own record lists a doubt.", "r²SCAN+rVV10": -0.85, "HSE06-D3(BJ)": -0.08, "rev-vdW-DF2": -0.51, "RPBE": 1.09, "ωB97M-V": -0.78}, {"member": "hfac", "note": "[surface] + 4 Hhfac → [vacancy, 4 H] + Ti(hfac)₄. Around the vacancy, 1 proton lies under the surface, and no way there was calculated. So that state's energy isn't that of binding on top. Its own record lists a doubt.", "r²SCAN+rVV10": -1.6, "HSE06-D3(BJ)": -0.72, "rev-vdW-DF2": -1.2, "RPBE": 0.52, "ωB97M-V": -1.4}, {"member": "tfac", "note": "[surface] + 4 Htfac → [vacancy, 4 H] + Ti(tfac)₄. Around the vacancy, 1 proton lies under the surface, and no way there was calculated. So that state's energy isn't that of binding on top. Its own record lists a doubt.", "r²SCAN+rVV10": -1.18, "HSE06-D3(BJ)": -0.42, "rev-vdW-DF2": -0.82, "RPBE": 0.79, "ωB97M-V": -1.16}], "agreement": {"margin": 0.03, "all methods but RPBE": {"on_each_member's_sign": {"agree": 5, "disagree": 0, "too_close_to_tell": 2}, "on_each_pair's_order": {"agree": 15, "disagree": 4, "too_close_to_tell": 2}}, "all methods": {"on_each_member's_sign": {"agree": 1, "disagree": 6}, "on_each_pair's_order": {"agree": 6, "disagree": 14, "too_close_to_tell": 1}}, "HSE06-D3(BJ) against r²SCAN+rVV10": {"on_each_member's_sign": {"agree": 5, "disagree": 0, "too_close_to_tell": 2}, "on_each_pair's_order": {"agree": 16, "disagree": 3, "too_close_to_tell": 2}, "mean_difference": 0.744, "mean_absolute_difference_as_percent_of_the_mean_size": 73.3, "mean_absolute_difference_in_changes_between_members_as_percent_of_their_mean_size": 38.9}, "rev-vdW-DF2 against r²SCAN+rVV10": {"on_each_member's_sign": {"agree": 7, "disagree": 0}, "on_each_pair's_order": {"agree": 16, "disagree": 3, "too_close_to_tell": 2}, "mean_difference": 0.287, "mean_absolute_difference_as_percent_of_the_mean_size": 29.4, "mean_absolute_difference_in_changes_between_members_as_percent_of_their_mean_size": 36.2}, "ωB97M-V against r²SCAN+rVV10": {"on_each_member's_sign": {"agree": 7, "disagree": 0}, "on_each_pair's_order": {"agree": 17, "disagree": 1, "too_close_to_tell": 3}, "mean_difference": 0.18, "mean_absolute_difference_as_percent_of_the_mean_size": 17.7, "mean_absolute_difference_in_changes_between_members_as_percent_of_their_mean_size": 34.7}, "RPBE against r²SCAN+rVV10": {"on_each_member's_sign": {"agree": 1, "disagree": 6}, "on_each_pair's_order": {"agree": 7, "disagree": 13, "too_close_to_tell": 1}, "mean_difference": 1.44, "mean_absolute_difference_as_percent_of_the_mean_size": 142.2, "mean_absolute_difference_in_changes_between_members_as_percent_of_their_mean_size": 186.5}}}, {"quantity": "the energy of the whole removal from the bulk crystal, in eV", "methods_and_checks": ["A model of a step in thermal atomic layer etching. Materials and reagents are varied systematically, so this pair needn't be a known or workable etch. Each value is the energy of its equation's right side less the left, so a large positive one is a very unfavourable step. What isn't in square brackets is a gas. Each gas is the one written molecule, though some would condense or form dimers, as those of Al and Ga do strongly. Plane-wave PAW DFT, with no zero-point terms. Learned potentials proposed the structures, r²SCAN+rVV10 converged them, and any other method is a single point on those. RPBE has no dispersion term, so can put a state that dispersion binds, as it does a large adsorbed molecule, far too high. This sort missed our check against whether acetylacetone etches oxide powders continuously, a little or not at all, which tests only an order. Over 9 cases, the energy of an atom's whole removal from one flat face in r²SCAN+rVV10 put 7 of 20 like pairs (35%) in the measured order, where the mark was 75% and chance gives 50%. So these energies alone don't tell which oxides an acid etches. No other acid was tested. Split afterwards, 4 of 6 pairs of one valence were right, but only 3 of the other 14. The likely reason is that these energies lack the entropy of the gas that is used up, and so favour a metal that takes more ligands. With two or more ligands on the atom, one search alone can miss a far lower form. "], "members": [{"member": "CF₃COO", "note": "[Ti's share of the crystal] + 4 CF₃COOH → Ti(CF₃COO)₄ + 2 H₂O. Its own record lists a doubt.", "r²SCAN+rVV10": 0.76, "HSE06-D3(BJ)": 1.36, "rev-vdW-DF2": 0.8, "RPBE": 0.79, "ωB97M-V": 1.0}, {"member": "CH₃COO", "note": "[Ti's share of the crystal] + 4 CH₃COOH → Ti(CH₃COO)₄ + 2 H₂O. Its own record lists a doubt.", "r²SCAN+rVV10": 0.34, "HSE06-D3(BJ)": 0.92, "rev-vdW-DF2": 0.4, "RPBE": 0.43, "ωB97M-V": 0.56}, {"member": "HCOO", "note": "[Ti's share of the crystal] + 4 HCOOH → Ti(HCOO)₄ + 2 H₂O. Its own record lists a doubt.", "r²SCAN+rVV10": 0.75, "HSE06-D3(BJ)": 1.36, "rev-vdW-DF2": 0.83, "RPBE": 0.79, "ωB97M-V": 0.97}, {"member": "OCH₃", "note": "[Ti's share of the crystal] + 4 CH₃OH → Ti(OCH₃)₄ + 2 H₂O.", "r²SCAN+rVV10": 0.91, "HSE06-D3(BJ)": 1.11, "rev-vdW-DF2": 0.61, "RPBE": 0.05, "ωB97M-V": 0.98}, {"member": "acac", "note": "[Ti's share of the crystal] + 4 Hacac → Ti(acac)₄ + 2 H₂O. Its own record lists a doubt.", "r²SCAN+rVV10": 0.71, "HSE06-D3(BJ)": 1.28, "rev-vdW-DF2": 0.8, "RPBE": 1.45, "ωB97M-V": 0.73}, {"member": "hfac", "note": "[Ti's share of the crystal] + 4 Hhfac → Ti(hfac)₄ + 2 H₂O. Its own record lists a doubt.", "r²SCAN+rVV10": -0.04, "HSE06-D3(BJ)": 0.63, "rev-vdW-DF2": 0.11, "RPBE": 0.89, "ωB97M-V": 0.11}, {"member": "tfac", "note": "[Ti's share of the crystal] + 4 Htfac → Ti(tfac)₄ + 2 H₂O. Its own record lists a doubt.", "r²SCAN+rVV10": 0.38, "HSE06-D3(BJ)": 0.93, "rev-vdW-DF2": 0.48, "RPBE": 1.15, "ωB97M-V": 0.35}], "agreement": {"margin": 0.03, "all methods but RPBE": {"on_each_member's_sign": {"agree": 6, "disagree": 1}, "on_each_pair's_order": {"agree": 14, "disagree": 4, "too_close_to_tell": 3}}, "all methods": {"on_each_member's_sign": {"agree": 6, "disagree": 1}, "on_each_pair's_order": {"agree": 6, "disagree": 14, "too_close_to_tell": 1}}, "HSE06-D3(BJ) against r²SCAN+rVV10": {"on_each_member's_sign": {"agree": 6, "disagree": 1}, "on_each_pair's_order": {"agree": 16, "disagree": 3, "too_close_to_tell": 2}, "mean_difference": 0.54, "mean_absolute_difference_as_percent_of_the_mean_size": 97.2, "mean_absolute_difference_in_changes_between_members_as_percent_of_their_mean_size": 38.4}, "rev-vdW-DF2 against r²SCAN+rVV10": {"on_each_member's_sign": {"agree": 6, "disagree": 1}, "on_each_pair's_order": {"agree": 15, "disagree": 3, "too_close_to_tell": 3}, "mean_difference": 0.0314, "mean_absolute_difference_as_percent_of_the_mean_size": 21.1, "mean_absolute_difference_in_changes_between_members_as_percent_of_their_mean_size": 36.9}, "ωB97M-V against r²SCAN+rVV10": {"on_each_member's_sign": {"agree": 6, "disagree": 1}, "on_each_pair's_order": {"agree": 17, "disagree": 1, "too_close_to_tell": 3}, "mean_difference": 0.127, "mean_absolute_difference_as_percent_of_the_mean_size": 24.4, "mean_absolute_difference_in_changes_between_members_as_percent_of_their_mean_size": 33.5}, "RPBE against r²SCAN+rVV10": {"on_each_member's_sign": {"agree": 6, "disagree": 1}, "on_each_pair's_order": {"agree": 7, "disagree": 13, "too_close_to_tell": 1}, "mean_difference": 0.249, "mean_absolute_difference_as_percent_of_the_mean_size": 88.9, "mean_absolute_difference_in_changes_between_members_as_percent_of_their_mean_size": 186.0}}}]}